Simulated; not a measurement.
{"formula": "La2Rh4GaP3", "space_group": "P-4m2", "property": "relaxed structure and formation energy", "method": {"name": "r²SCAN", "program": "dft", "known_error": "On compounds other than oxides and halides in our tests, it missed measured formation enthalpies by 0.06 eV per atom and volumes by 1.6% on average. Its competing phases and elements may have used any of our builds. Put on one zero, their energies agreed within 0.13 meV per atom in nine of ten, but about one magnetic run in fifty ended in another state."}, "notes": ["A learned potential took the relaxation's first steps, and DFT finished it. No distortion of lower symmetry was looked for, except any that an order of spins or orbitals brings, so the crystal may be unstable against one.", "The hull is built from a list of measured and predicted phases of these elements, in the same method. Most of those were relaxed by a learned potential and then loosely by DFT, which in a few left the potential's cell as it was.", "In our tests the cohesive energies of 22 transition metals missed by 0.4 eV per atom on average, and a compound carries its elements' errors in proportion.", "The states at the Fermi level are averaged over about 0.1 eV.", "A label such as Rh1 counts that element's sites, in the structure's order.", "Our list of phases has no other structure of this formula, so none was compared."], "values": {"formation_energy_eV_per_atom": -1.143, "energy_above_hull_meV_per_atom": 64, "cohesive_energy_eV_per_atom": 5.41, "band_gap_eV": 0.0, "states_at_fermi_level_per_eV_per_atom": 0.68, "unenhanced_sommerfeld_coefficient_mJ_per_K2_per_mol_of_atoms": 1.61, "density_g_per_cm3": 8.22, "volume_Å3_per_atom": 17.22, "magnetic_order": "none", "dimensions_of_bonding": 3, "is_polar": false, "nearest_neighbours_Å": {"Rh–P": 2.37, "Rh–Ga": 2.45, "La–Rh": 3.16}, "neighbours": {"La": "8 Rh (4 at 3.16 and 4 at 3.27 Å), 6 P (4 at 3.18 and 2 at 3.22 Å) and 2 Ga at 3.22 Å [LaP₆ trigonal prism; 1 more P at 3.84 Å]", "Rh1 and Rh2": "4 P at 2.46 Å, 4 Rh at 2.94 Å and 4 La at 3.27 Å [RhP₄ tetrahedron, angles 107 to 115°]", "Rh3": "3 P (1 at 2.37 and 2 at 2.45 Å), 2 Ga at 2.45 Å and 4 La at 3.16 Å", "Ga": "4 Rh at 2.45 Å, 4 P at 2.94 Å and 4 La at 3.22 Å", "P1": "4 Rh at 2.45 Å, 4 Ga at 2.94 Å and 4 La at 3.22 Å", "P2": "5 Rh (1 at 2.37 and 4 at 2.46 Å) and 4 La at 3.18 Å"}, "lowest_mixture_of_other_formulas": [{"formula": "La7Rh17P12", "space_group": "C2/m", "share_of_atoms": 0.514, "formation_energy_eV_per_atom": -1.214, "structure_is_by_analogy": true}, {"formula": "RhGa", "space_group": "Pm-3m", "share_of_atoms": 0.2, "formation_energy_eV_per_atom": -0.727, "structure_is_from": "the Materials Project"}, {"formula": "LaP", "space_group": "Fm-3m", "share_of_atoms": 0.2, "formation_energy_eV_per_atom": -1.823, "structure_is_from": "the Materials Project"}, {"formula": "Rh2P", "space_group": "Fm-3m", "share_of_atoms": 0.086, "formation_energy_eV_per_atom": -0.844, "structure_is_from": "the Materials Project"}], "energy_above_that_mixture_meV_per_atom": 64}, "structure": {"cell": {"a": 4.158, "c": 9.957}, "sites": [["La", "2g", 0, 0.5, 0.253], ["Rh", "1a", 0, 0, 0], ["Rh", "1b", 0.5, 0.5, 0], ["Rh", "2g", 0, 0.5, 0.6296], ["Ga", "1c", 0.5, 0.5, 0.5], ["P", "1d", 0, 0, 0.5], ["P", "2g", 0, 0.5, 0.8673]], "relaxed_in": "r²SCAN", "before_relaxation": {"source": "a calculated one from the Alexandria database", "space_group": "P-4m2", "cell": {"a": 4.179, "c": 9.991}, "sites": [["La", "2g", 0, 0.5, 0.2532], ["Rh", "1a", 0, 0, 0], ["Rh", "1b", 0.5, 0.5, 0], ["Rh", "2g", 0, 0.5, 0.6308], ["Ga", "1c", 0.5, 0.5, 0.5], ["P", "1d", 0, 0, 0.5], ["P", "2g", 0, 0.5, 0.8674]]}}, "notes_on_the_results": {"notes": ["Through its 6 P, La shares faces with 2 La, edges with 2 La, 9 Rh and 2 Ga, and corners with 8 La (La–P–La 126 to 136°), 10 Rh and 4 Ga. Through their 4 P, Rh1 and Rh2 each share edges with 4 La and 4 Rh, and corners with 8 La and 8 Rh (Rh–P–Rh 115 to 122°). Through its 3 P, Rh3 shares edges with 5 La and 2 Ga, and corners with 2 La, 10 Rh (Rh–P–Rh 106 to 122°) and 4 Ga. Through its 4 P, Ga shares edges with 4 La, 4 Rh and 4 Ga, and corners with 8 La, 8 Rh and 4 Ga (Ga–P–Ga 180°).", "The formation energy is relative to double hcp La, fcc Rh, α-Ga and black P (measured enthalpies usually start from red P or else from white P, which lies higher).", "No lower state came from starting with parallel or opposed spins."]}, "run_times": {"relaxation_and_ground_state": ["The learned potential PET-MAD, first guess at the structure, which DFT may not use (10 atoms): 10 s on 4 vCPUs (AMD EPYC).", "r²SCAN single point, 10 runs: from 12 s (10 atoms, 196 k-points, light settings) to 76 s (20 atoms, 98 k-points, spin-polarised, light settings) on 4 vCPUs (AMD EPYC), summing to 4.2 min.", "r²SCAN single point, 2 runs (20 atoms, spin-polarised, light settings): 34 s (108 k-points) and 43 s (128 k-points) on 16 vCPUs (AMD EPYC).", "r²SCAN relaxation (10 atoms, 256 k-points, 5 steps): 6 s on 16 vCPUs (AMD EPYC).", "r²SCAN single point with band energies (10 atoms, 256 k-points, bands at 144 k-points): 14 s on 16 vCPUs (AMD EPYC).", "Together these used 43 vCPU-minutes."]}}